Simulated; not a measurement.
{"formula": "AuInO2", "space_group": "R-3m", "property": "electronic permittivity and Born charges", "method": {"name": "HSE06 perturbation theory, with the ions held, on the structure from r²SCAN", "program": "dft", "known_error": "In our tests of HSE06 on 19 crystals without moments, the electronic permittivity was typically 2% from the measured one, and at worst 35% too low."}, "notes": ["The indices and the reflectance, at normal incidence, hold well below the gap and above the vibrations, and the polarisability is by Clausius and Mossotti's relation. A single permittivity is a mean over directions, and the single index and the reflectance follow from the mean electronic permittivity. The principal indices are listed lowest first, and the birefringence is their spread.", "Tensors have x along a and y in the plane of a and b, and a Born tensor is that of the atom at its site's listed position, with a row for each direction of the field.", "The structure's stability wasn't tested in HSE06.", "The values leave out spin–orbit coupling.", "The remaining notes are on the crystal's structure and ground state.", "The gap of an oxide of Zn, Cd, In or tetravalent Sn in r²SCAN is often half the real one."], "caution": "Some of these results are doubtful; see the notes after them.", "structure": {"cell": {"a": 3.32, "c": 18.549}, "sites": [["Au", "3a", 0, 0, 0], ["In", "3b", 0, 0, 0.5], ["O", "6c", 0, 0, 0.1105]], "relaxed_in": "r²SCAN", "starting_structure": "a calculated one from the Open Quantum Materials Database"}, "values": {"electronic_permittivity": 5.35, "refractive_index": 2.31, "principal_refractive_indices": [2.182, 2.374, 2.374], "birefringence": 0.192, "reflectance_below_the_gap": 0.157, "electronic_polarisability_Å3_per_formula_unit": 8.33, "electronic_permittivity_tensor": [[5.64, 0, 0], [0, 5.64, 0], [0, 0, 4.76]], "born_charges_e": [{"site": "Au", "mean": 0.84, "tensor": [[0.19, 0, 0], [0, 0.19, 0], [0, 0, 2.15]]}, {"site": "In", "mean": 3.4, "tensor": [[3.54, 0, 0], [0, 3.54, 0], [0, 0, 3.12]]}, {"site": "O", "mean": -2.12, "tensor": [[-1.86, 0, 0], [0, -1.86, 0], [0, 0, -2.63]]}]}, "ground_state": {"method": "r²SCAN", "program": "dft", "energy_above_hull_meV_per_atom": 26, "magnetic_order": "none"}, "notes_on_the_results": {"notes": ["Where the gap without exact exchange is narrow or closed, as it is here, HSE06's electronic permittivity can be far off."]}, "run_times": {"this_property": ["HSE06 single point (4 atoms, 196 k-points): 10 s on 16 vCPUs (Intel Xeon).", "HSE06 DFPT permittivity and Born charges with their ground state (4 atoms, 196 k-points, further k-points of its own for the field's response): 36 s on 16 vCPUs (AMD EPYC).", "Together these used 12 vCPU-minutes."]}}